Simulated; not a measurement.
{"formula": "CaAl2S4", "space_group": "Cccm", "property": "electronic permittivity and Born charges", "method": {"name": "HSE06 perturbation theory, with the ions held, on the structure from r²SCAN", "program": "dft", "known_error": "In our tests of HSE06 on 19 crystals without moments, the electronic permittivity was typically 2% from the measured one, and at worst 35% too low."}, "notes": ["The indices and the reflectance, at normal incidence, hold well below the gap and above the vibrations, and the polarisability is by Clausius and Mossotti's relation. A single permittivity is a mean over directions, and the single index and the reflectance follow from the mean electronic permittivity. The principal indices are listed lowest first, and the birefringence is their spread.", "Tensors have x along a and y in the plane of a and b, and a Born tensor is that of the atom at its site's listed position, with a row for each direction of the field. An element's sites are numbered in the structure's order.", "The structure's stability wasn't tested in HSE06.", "The remaining notes are on the crystal's structure and ground state.", "The gap in r²SCAN is typically 20 to 30% too narrow, by our tests."], "caution": "Some of these results are doubtful; see the notes after them.", "values": {"electronic_permittivity": 4.43, "refractive_index": 2.11, "principal_refractive_indices": [2.069, 2.071, 2.175], "birefringence": 0.107, "reflectance_below_the_gap": 0.127, "electronic_polarisability_Å3_per_formula_unit": 19.6, "electronic_permittivity_tensor": [[4.73, 0, 0], [0, 4.28, 0], [0, 0, 4.29]], "born_charges_e": [{"site": "Ca", "mean": 2.58, "tensor": [[2.0, 0, 0], [0, 2.85, 0], [0, 0, 2.89]]}, {"site": "Al", "mean": 2.5, "tensor": [[3.26, -0.21, 0], [0.01, 2.13, 0], [0, 0, 2.11]]}, {"site": "S1", "mean": -1.89, "tensor": [[-2.13, -0.29, 0], [-0.3, -1.5, 0], [0, 0, -2.02]]}, {"site": "S2", "mean": -1.9, "tensor": [[-2.12, 0.18, 0], [0.19, -2.05, 0], [0, 0, -1.53]]}]}, "structure": {"cell": {"a": 5.938, "b": 10.189, "c": 10.188}, "sites": [["Ca", "4a", 0, 0, 0.25], ["Al", "8l", 0.0012, 0.2631, 0], ["S", "8k", 0.25, 0.25, 0.1674], ["S", "8l", 0.23, 0.9163, 0]], "relaxed_in": "r²SCAN", "starting_structure": "a calculated one from the Alexandria database"}, "ground_state": {"method": "r²SCAN", "program": "dft", "energy_above_hull_meV_per_atom": 14, "magnetic_order": "none"}, "notes_on_the_results": {"notes": ["Those differ slightly, which adds to the error of any difference between the runs, and can by itself fail a check.", "The field's k-mesh was a little too coarse. So HSE06's response is corrected by two thirds of the change that r²SCAN shows from that mesh to a converged one, since HSE06's electronic permittivity changed by about that share in our tests. Uncorrected, the mean electronic permittivity is 4.34.", "The remaining notes are on the crystal's structure and ground state.", "The crystal lies 14 meV per atom above another structure of this formula, one from the Materials Project in space group Fddd."]}, "run_times": {"this_property": ["HSE06 single point (14 atoms, 8 k-points): 8 s on 16 vCPUs (Intel Xeon).", "HSE06 DFPT permittivity and Born charges with their ground state (14 atoms, 8 k-points): 3.5 min on 16 vCPUs (AMD EPYC).", "r²SCAN DFPT permittivity and Born charges with their ground state (14 atoms, 8 k-points): 72 s on 4 vCPUs (Intel Xeon).", "r²SCAN DFPT permittivity and Born charges with their ground state (14 atoms, 32 k-points, further k-points of its own for the field's response): 10 s on 16 vCPUs (AMD EPYC).", "Together these used 66 vCPU-minutes."]}}